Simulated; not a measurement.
{"formula": "Cs2(O2)F6", "space_group": "P1", "property": "relaxed structure and formation energy", "method": {"name": "r²SCAN", "program": "dft", "known_error": "On oxides and halides in our tests, it missed measured formation enthalpies by 0.07 eV per atom and volumes by 1% on average. Its competing phases and elements may have used any of our builds. Put on one zero, their energies agreed within 0.13 meV per atom in nine of ten, but about one magnetic run in fifty ended in another state."}, "notes": ["The hull is built from a list of measured and predicted phases of these elements, in the same method. Most of those were relaxed by a learned potential and then loosely by DFT, which in a few left the potential's cell as it was.", "A label such as Cs1 counts that element's sites, in the structure's order.", "The formation energy is relative to bcc Cs, O₂ molecules and F₂ molecules.", "Our list of phases has no other structure of this formula, so none was compared.", "DFT overbinds the F₃⁻ ion. In our test of the free ion, F⁻ and F₂ bind by 1.03 eV in CCSD(T), but by 1.76 in r²SCAN and 1.24 in HSE06. So a crystal that holds it can seem more stable than it is, by about that difference for each ion. In our tests on three salts of Br₃⁻ and I₃⁻, which are measured from the solid halogens, r²SCAN and HSE06 differed by under 0.1 eV, against 0.6 to 0.7 for those of F₃⁻.", "The gap of a halide in r²SCAN is typically 25 to 35% too narrow, by our tests."], "caution": "Some of these results are doubtful; see the notes after them.", "structure": {"cell": {"a": 5.598, "b": 6.473, "c": 6.263, "alpha": 62.91, "beta": 88.33, "gamma": 89.88}, "sites": [["Cs", "1a", 0, 0, 0], ["Cs", "1a", 0.4846, 0.2916, 0.391], ["O", "1a", 0.8053, 0.6118, 0.752], ["O", "1a", 0.9475, 0.6812, 0.5953], ["F", "1a", 0.4585, 0.7158, 0.4865], ["F", "1a", 0.4865, 0.929, 0.2105], ["F", "1a", 0.5058, 0.1705, 0.9181], ["F", "1a", 0.9386, 0.4961, 0.0214], ["F", "1a", 0.982, 0.0071, 0.5052], ["F", "1a", 0.9894, 0.4427, 0.5076]], "relaxed_in": "r²SCAN", "before_relaxation": {"source": "a calculated one from the Alexandria database", "space_group": "P1", "cell": {"a": 5.794, "b": 6.393, "c": 6.537, "alpha": 63.51, "beta": 87.77, "gamma": 89.69}, "sites": [["Cs", "1a", 0, 0, 0], ["Cs", "1a", 0.489, 0.2923, 0.396], ["O", "1a", 0.799, 0.6228, 0.7399], ["O", "1a", 0.954, 0.6873, 0.5981], ["F", "1a", 0.4679, 0.7404, 0.4788], ["F", "1a", 0.4886, 0.9196, 0.1946], ["F", "1a", 0.5045, 0.1158, 0.8963], ["F", "1a", 0.903, 0.4981, 0.0177], ["F", "1a", 0.9924, 0.0168, 0.4984], ["F", "1a", 0.998, 0.45, 0.5019]]}}, "values": {"formation_energy_eV_per_atom": -1.241, "energy_above_hull_meV_per_atom": 29, "cohesive_energy_eV_per_atom": 2.47, "band_gap_eV": 1.84, "gap_is_direct": true, "least_direct_gap_eV": 1.84, "density_g_per_cm3": 3.39, "volume_Å3_per_atom": 20.19, "magnetic_order": "none", "dimensions_of_bonding": 3, "is_polar": true, "nearest_neighbours_Å": {"O–O": 1.16, "F–F": 1.65, "O–F": 1.7, "Cs–F": 2.95}, "neighbours": {"Cs1": "10 F at 2.95 to 3.56 Å and 1 O at 3.34 Å [2 more O at 3.68 to 3.71 Å]", "Cs2": "12 F at 3.03 to 3.75 Å", "O1": "1 O at 1.16 Å and 1 F at 1.70 Å (O–O–F 111°)", "O2": "1 O at 1.16 Å, 2 F at 1.87 and 1.93 Å and 1 Cs at 3.34 Å", "F1": "1 F at 1.65 Å and 2 Cs at 3.07 and 3.50 Å", "F2": "2 F at 1.65 and 1.79 Å (176° apart) and 3 Cs (1 at 3.00, 1 at 3.03 and 1 at 3.07 Å)", "F3": "1 F at 1.79 Å and 4 Cs at 2.95 to 3.39 Å", "F4": "1 O at 1.70 Å and 4 Cs (3 at 3.22 to 3.29 and 1 at 3.75 Å)", "F5 and F6": "1 O at 1.87 to 1.93 Å and 4 Cs at 3.08 to 3.56 Å"}, "lowest_mixture_of_other_formulas": [{"formula": "CsF3", "space_group": "R-3m", "share_of_atoms": 0.8, "formation_energy_eV_per_atom": -1.58, "structure_is_from": "our own calculations"}, {"formula": "O2", "space_group": "C2/m", "share_of_atoms": 0.2, "formation_energy_eV_per_atom": -0.028, "structure_is_from": "the Materials Project"}], "energy_above_that_mixture_meV_per_atom": 29}, "notes_on_the_results": {"notes": ["DFT reaches this structure both by itself and after a learned potential has taken the relaxation's first steps. No distortion of lower symmetry was looked for, except any that an order of spins or orbitals brings, so the crystal may be unstable against one.", "The crystal's relaxation moved far from the starting structure.", "No moments survive from a start with parallel spins.", "The band gap is direct, at the zone-boundary point k = (0, 0.5, 0). Here k is in the reciprocal axes of the conventional cell."]}, "run_times": {"relaxation_and_ground_state": ["The learned potential PET-MAD, first guess at the structure, which DFT may not use (10 atoms): 13 s on 4 vCPUs (Intel Xeon).", "r²SCAN single point, 2 runs (10 atoms, 48 k-points, spin-polarised): 36 to 44 s each on 4 vCPUs.", "r²SCAN single point (10 atoms, 216 k-points): 8 s on 16 vCPUs (AMD EPYC).", "r²SCAN relaxation, 3 runs (10 atoms): from 16 s to 41 s (both of those: 36 k-points, spin-polarised, 9 steps) on 16 vCPUs, summing to 84 s.", "r²SCAN single point with band energies (10 atoms, 48 k-points, bands at 149 k-points): 10 s on 16 vCPUs (AMD EPYC).", "r²SCAN single point with band energies (10 atoms, 48 k-points, bands at 30 k-points): 21 s on 4 vCPUs (Intel Xeon).", "Together these used 35 vCPU-minutes."]}}